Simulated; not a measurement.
{"formula": "Ba2Mg3AgGe4", "space_group": "P-4m2", "property": "pair of antisites", "of": {"defect": "Ag and Ge on each other's sites", "charge": 0}, "method": {"name": "r²SCAN supercell, relaxed in a fixed cell", "program": "dft", "known_error": "It wasn't checked against measurement; in our tests larger cells changed it by up to 0.52 eV, and may change it by more where the two atoms aren't neighbours or leave their sites."}, "notes": ["Two nearby atoms of unlike elements, from among Ag, Ba, Ge and Mg, were exchanged in a supercell of 50 atoms that repeats every 10.4 Å, and all atoms were relaxed in the fixed cell.", "An element's sites are numbered in the order in which the structure lists them."], "structure": {"cell": {"a": 4.664, "c": 11.193}, "sites": [["Ba", "2g", 0, 0.5, 0.2477], ["Mg", "1a", 0, 0, 0], ["Mg", "2g", 0, 0.5, 0.629], ["Ag", "1b", 0.5, 0.5, 0], ["Ge", "1c", 0.5, 0.5, 0.5], ["Ge", "1d", 0, 0, 0.5], ["Ge", "2g", 0, 0.5, 0.8704]], "relaxed_in": "r²SCAN", "starting_structure": "a calculated one from the Alexandria database"}, "values": {"energy_to_exchange_two_nearby_atoms_eV": -0.38}, "ground_state": {"method": "r²SCAN", "program": "dft", "energy_above_hull_meV_per_atom": 88, "magnetic_order": "none"}, "notes_on_the_results": {"notes": ["The cheapest pair that stays exchanged is Ag–Ge1 (5.60 Å), whose exchange takes −0.38 eV. Since that is below zero, the crystal is lower with some atoms exchanged than in this order.", "The mean distance to the atoms that were nearest to each site goes from 2.75 to 2.65 Å with Ge on Ag's site (4 Ge) and from 2.74 to 2.78 Å with Ag on Ge1's site (4 Mg). The distances that shorten by 0.4 Å or more, to under 3.6 Å, are 1 Ag–Ge from 3.30 to 2.88 Å, 2 Ge–Ge from 3.30 to 2.74 Å and 3 Ge–Ge from 3.30 to 2.86 Å.", "The final run's finer k-points raised the swap's energy by 0.12 eV, which is included. The swap is set against the supercell relaxed without it, which lies 0.07 eV under the undistorted crystal. A learned potential (PET-OMat) gave DFT its first guesses. It finds the crystal itself ready to distort, as DFT does, so it didn't look for other minima, and one may be lower. Also relaxed: Ag–Ge2 (6.50 Å), 0.03 eV higher; Ag–Mg2 (4.76 Å), 0.12 eV higher; Ag–Mg1 (3.30 Å), 0.45 eV higher; Ge1–Mg2 (2.74 Å), 0.50 eV higher; Ge2–Mg2 (2.74 Å), 0.56 eV higher; Ag–Ge3 (2.75 Å), 0.63 eV higher; Ba–Ge2 (3.66 Å), 1.84 eV higher; Ba–Ge2 (5.93 Å), 2.11 eV higher; Ba–Ge1 (5.93 Å), 2.57 eV higher; Ba–Mg2 (3.57 Å), 2.90 eV higher; Ba–Mg2 (4.27 Å), 3.00 eV higher; Ag–Ba (3.62 Å), 3.31 eV higher. Part of that comparison is only on the relaxation's coarser k-points. Ba–Ge1 (3.66 Å) and Ba–Ge3 (3.55 Å) don't count, since on relaxing one of the two atoms goes back to its own site. Further pairs were relaxed only with that potential, which puts Ba–Mg1 (3.62 Å), Ag–Ba (5.91 Å) and Ba–Ge3 (4.22 Å) higher, though it can misrank them, but can't rule out Ge3–Mg2 (2.70 Å), Ge1–Mg1 (6.50 Å), Ge2–Mg1 (5.60 Å) and Ge3–Mg1 (2.75 Å)."]}, "run_times": {"this_property": ["The learned potential PET-OMat, relaxations of a supercell with an antisite pair, 2 runs (50 atoms): 65 s (17 defect positions) and 1.9 min (5 defect positions) on 16 vCPUs (AMD EPYC).", "r²SCAN relaxation in a fixed cell, 18 runs (50 atoms, 18 k-points): from 66 s (9 steps) to 5.2 min (16 steps) on 16 vCPUs, summing to 51 min.", "r²SCAN single point, 36 runs (50 atoms): from 50 s (18 k-points, spin-polarised) to 7.4 min (144 k-points) on 16 vCPUs, summing to 97 min.", "r²SCAN single point, 2 runs (10 atoms): 23 s (90 k-points) and 2.3 min (720 k-points) on 4 vCPUs (AMD EPYC).", "Together these used 40 vCPU-hours.", "Its runs, timed or not, include those on the perfect crystal."]}}